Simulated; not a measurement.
{"formula": "Mn3As2", "space_group": "Cmc2_1", "property": "magnetic moments under pressure", "method": {"name": "r²SCAN, from cells of slightly less and more volume with the shape and atoms relaxed, at 0 K", "program": "dft", "known_error": "In our tests of r²SCAN on three strongly magnetic metals, the net moment's fall with pressure was within 12% of the measured one in two of them, but three times too small in YFe₂, and in 29 crystals whose d ln m/d ln V was 1 or more, another meta-GGA found no magnetic order in half, and typically differed by a factor of two in the rest."}, "notes": ["r²SCAN can give V, Cr or Mn moments that are too large, or that the real metal lacks, and may then make it far too soft. In one test, on ten metals in which a third or more of the atoms were of those elements and had at least 1 μB, three bulk moduli were 24 to 43% below the measured ones, and the rest within 18%.", "The remaining notes are on the crystal's structure and ground state.", "r²SCAN can give a metal moments that are too large, or that the real one lacks, and can choose the wrong order.", "r²SCAN's large moments on Mn made several metals' volumes over 5% too large in our tests."], "caution": "The crystal's structure or ground state is in some doubt; see the notes after the results.", "structure": {"cell": {"a": 3.764, "b": 13.748, "c": 13.254}, "sites": [["Mn", "4a", 0, 0.0321, 0], ["Mn", "4a", 0, 0.1004, 0.3307], ["Mn", "4a", 0, 0.1765, 0.5823], ["Mn", "4a", 0, 0.2316, 0.8727], ["Mn", "4a", 0, 0.3743, 0.6699], ["Mn", "4a", 0, 0.428, 0.3052], ["As", "4a", 0, 0.0102, 0.6868], ["As", "4a", 0, 0.2526, 0.2254], ["As", "4a", 0, 0.3399, 0.4846], ["As", "4a", 0, 0.4004, 0.9553]], "relaxed_in": "r²SCAN", "starting_structure": "a calculated one from the Materials Project"}, "values": {"log_moment_slope_with_log_volume": 0.54, "hydrostatic_bulk_modulus_GPa": 60.5}, "ground_state": {"method": "r²SCAN", "program": "dft", "energy_above_hull_meV_per_atom": 29, "magnetic_order": "antiferromagnetic"}, "notes_on_the_results": {"notes": ["With 2% less and more volume (steps of 0.02 in ln V), and the shape and atoms relaxed, in the same magnetic order, the pressure changes by +1.25 and −1.17 GPa, which is a bulk modulus of 60.5 GPa. Each 1% of volume changes a by 0.33%, b by 0.41% and c by 0.25%.", "The integral of the spin density's size, which is 2.56 μB per atom, changes by −1.11% when squeezed and by +1.04% when stretched, so d ln m/d ln V is 0.54.", "The remaining notes are on the crystal's structure and ground state.", "The crystal lies 29 meV per atom above another structure of this formula, one from our own calculations in space group Ibam."]}, "run_times": {"this_property": ["r²SCAN relaxation in a fixed cell, 6 runs (40 atoms, 132 k-points, spin-polarised): from 5.0 min (2 steps) to 12 min (5 steps) on 16 vCPUs (Intel Xeon), summing to 46 min."]}}